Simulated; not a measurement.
{"formula": "Zr5AuIn4", "space_group": "P4/mmm", "property": "optical response and colour of a metal", "method": {"name": "r²SCAN", "program": "dft", "known_error": "In our tests on 21 metals, its reflectance near 633 nm missed the measured one by 4 percentage points in the median, but by 19 to 28 in copper, TiN and AuAl₂, and in an earlier test by 38 in VN."}, "notes": ["The spectrum is that of independent particles, without local fields or spin–orbit coupling. The free electrons' damping isn't calculated, but taken as 0.1 eV. The transitions between bands are smeared by 0.1 eV, and their lifetimes, which would smooth peaks and dips, are left out.", "A reflectance is a flat surface's at normal incidence, and the colour is that of its mirror reflection in daylight. They and ε are means over polarisations. The film is free-standing and has that mean ε, and the sunlight is AM1.5G. The sphere is far smaller than the wavelength, and a value for a range is a mean over photon energy.", "The lowest plasmon is taken as the first energy at which ε₁ rises through zero with an ε₂ under 2, or under 5 if that zero is sharp. The strongest peak of energy loss can lie far higher. Over 8 eV ε₁ often grazes zero, so the plasmon can be many eV wide, and another zero could have counted. Its energy hasn't been tested against measurement."], "values": {"unscreened_plasma_energy_of_free_electrons_eV": 4.11, "least_unscreened_plasma_energy_over_polarisations_eV": 2.78, "polarisation_of_plasmon_and_onset": "across c", "lowest_plasmon_eV": 14.2, "interband_onset_eV": null, "reflectance_percent": {"450 nm": 45, "550 nm": 46, "633 nm": 48, "650 nm": 48}, "permittivity_at_633_nm": {"ε1": 2.5, "ε2": 16}, "interband_ε2": {"0.5 eV": 60, "0.75 eV": 43, "1 eV": 32, "1.25 eV": 21, "1.5 eV": 16, "2 eV": 16, "3 eV": 15, "5 eV": 12}, "colour_CIELAB": {"L*": 74, "a*": 1, "b*": 2, "C*": 2}, "sunlight_absorbed_by_an_opaque_piece_percent": 45, "daylight_through_a_10_nm_film_percent": 29, "width_of_hyperbolic_range_eV": 0.0, "absorption_of_a_small_sphere_in_water_um2_per_um3": {"400 to 700 nm": 15, "700 to 1350 nm": 7.0}, "mean_interband_ε2_from_800_to_2500_nm": 33}, "structure": {"cell": {"a": 3.142, "c": 21.702}, "sites": [["Zr", "1a", 0, 0, 0], ["Zr", "2g", 0, 0, 0.205], ["Zr", "2g", 0, 0, 0.409], ["Au", "1d", 0.5, 0.5, 0.5], ["In", "2h", 0.5, 0.5, 0.1024], ["In", "2h", 0.5, 0.5, 0.307]], "relaxed_in": "r²SCAN", "starting_structure": "a calculated one from the Alexandria database"}, "ground_state": {"method": "r²SCAN", "program": "dft", "energy_above_hull_meV_per_atom": 7, "magnetic_order": "none"}, "notes_on_the_results": {"notes": ["The free electrons' plasma energy is 4.11 eV (4.6 across c and 2.8 along c). The plasmon is given for light polarised across c, where the crystal conducts best. That polarisation's ε₁ first rises through zero at 1.65 eV, but with an ε₂ of 15 that is too damped to count as a plasmon. The lowest zero that is sharp, or has little loss, is the plasmon at 14.20 eV.", "Up to 8 eV, the mean ε₂ of the transitions between bands has a local peak of 12 at 4.9 eV. For light polarised across c, the ε₂ of the transitions between bands is already over 1 at 0.3 eV, the lowest energy that is looked at, so no onset is given. A clear window, in which it stays under 1 just above the plasmon, is looked for only where the plasmon lies under 5 eV.", "At 633 nm, depending on the polarisation, it reflects 48% across c and 46% along c, a contrast of 3 points by the unrounded values.", "The absorption of a small sphere of it in water has no strong, clear peak between 0.5 and 5 eV, but rises to 40 μm² per μm³ by 5 eV. The sphere's plasmon needs ε₁ near −3.5 and a small ε₂.", "From 4.71 eV to 6.10 eV, ε₁ is negative for one polarisation and positive for another, and that is the widest of several such stretches. But to count as hyperbolic it has to be larger in size than ε₂ in both, and no such range is 0.05 eV wide. Within that stretch it comes nearest at 5.04 eV, where ε is −3.5 + 13i across c and 2.5 + 9.5i along c."]}, "run_times": {"this_property": ["r²SCAN single point with independent-particle optics (10 atoms, 288 k-points, 86 empty bands, k·p interpolation between the k-points): 54 min on 4 vCPUs (AMD EPYC)."]}}